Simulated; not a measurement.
{"formula": "Sr2MgGe2O7", "space_group": "P-42_1m", "property": "elastic stiffness", "method": {"name": "r²SCAN, from the stresses under strains of about 1% with the atoms relaxed, at 0 K", "program": "dft", "known_error": "In our tests of r²SCAN on semiconductors and insulators without moments, the bulk modulus was typically 6% from the measured one (167 crystals), and the shear modulus 4%, mostly too high (57)."}, "notes": ["The constants are the independent ones, in Voigt's notation, with x along a and y in the plane of a and b.", "The first three moduli are a polycrystal's, as Hill's means of Reuss's and Voigt's bounds, and they give the sound speeds and the Debye temperature. The hydrostatic bulk modulus is a single crystal's, in the limit of zero pressure. The minimum conductivity is Cahill's estimate of what vibrations alone would carry in the same solid fully disordered, at high temperature, and isn't the crystal's.", "An elastically stable crystal can still have unstable vibrations.", "The remaining notes are on the crystal's structure and ground state.", "The gap in r²SCAN is typically 20 to 30% too narrow, by our tests."], "structure": {"cell": {"a": 8.175, "c": 5.318}, "sites": [["Sr", "4e", 0.1652, 0.6652, 0.4917], ["Mg", "2a", 0, 0, 0], ["Ge", "4e", 0.3572, 0.8572, 0.0505], ["O", "2c", 0, 0.5, 0.817], ["O", "4e", 0.3615, 0.8615, 0.7261], ["O", "8f", 0.0816, 0.1783, 0.7949]], "relaxed_in": "r²SCAN", "starting_structure": "a calculated one from the Materials Project"}, "values": {"bulk_modulus_GPa": 83.9, "shear_modulus_GPa": 39.1, "young_modulus_GPa": 101, "poisson_ratio": 0.3, "elastically_stable": true, "elastic_constants_GPa": {"C11": 139, "C12": 65.2, "C13": 52.0, "C33": 139, "C44": 32.8, "C66": 50.0}, "density_g_per_cm3": 4.27, "hydrostatic_bulk_modulus_GPa": 83.8, "bulk_modulus_bounds_GPa": [83.8, 84.0], "shear_modulus_bounds_GPa": [38.5, 39.7], "universal_anisotropy_index": 0.15, "bulk_over_shear_modulus": 2.15, "young_moduli_along_x_y_z_GPa": [102, 102, 113], "linear_compressibilities_along_x_y_z_per_TPa": [3.78, 3.78, 4.36], "longitudinal_sound_speed_km_per_s": 5.65, "transverse_sound_speed_km_per_s": 3.03, "mean_sound_speed_km_per_s": 3.38, "debye_temperature_K": 410, "minimum_lattice_thermal_conductivity_W_per_m_K": 1.1}, "ground_state": {"method": "r²SCAN", "program": "dft", "energy_above_hull_meV_per_atom": 0, "magnetic_order": "none"}, "run_times": {"this_property": ["r²SCAN relaxation in a fixed cell for the elastic constants, 5 runs (24 atoms, 48 k-points): from 13 s (2 steps) to 39 s (6 steps) on 16 vCPUs (AMD EPYC), summing to 2.2 min."]}}